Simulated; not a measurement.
{"formula": "C11H16N3O8P", "space_group": "P-1", "property": "spin–orbit splittings at the band edges", "method": {"name": "r²SCAN with spin–orbit coupling", "program": "dft", "known_error": "In our tests on 11 semiconductors with no atom heavier than tellurium, r²SCAN's split-off energies were typically 5% under the measured ones (in Carrier and Wei, arXiv:cond-mat/0403409), while its gaps are usually too narrow, and its spin splittings have had only one test against measurement (Sakano et al., arXiv:1205.3005)."}, "notes": ["The bands, and so the gap, were made self-consistent with spin–orbit coupling, with no atom moved.", "The crystal has an inversion, which with time reversal keeps every level twofold, so no band's spins are split.", "Coordinates of k are in the reciprocal axes of the conventional cell.", "The remaining notes are on the crystal's structure and ground state.", "In a crystal of molecules, the gap in r²SCAN+rVV10 was typically 35 to 45% narrower than by G₀W₀ in our tests."], "values": {"r²SCAN_gap_without_the_coupling_eV": 2.21, "r²SCAN_gap_with_the_coupling_eV": 2.21, "valence_top_at": "zone-boundary point k = (0.5, 0.5, 0)", "conduction_bottom_at": "zone-boundary point k = (0.5, 0.5, 0)", "valence_spin_splitting_meV": 0, "valence_spin_splitting_coefficient_α_eV_Å": 0, "conduction_spin_splitting_meV": 0, "conduction_spin_splitting_coefficient_α_eV_Å": 0}, "structure": {"cell": {"a": 8.539, "b": 9.567, "c": 9.752, "alpha": 69.07, "beta": 82.94, "gamma": 78.69}, "sites": [["C", "2i", 0.0219, 0.3436, 0.3747], ["C", "2i", 0.0457, 0.5114, 0.7026], ["C", "2i", 0.0507, 0.7331, 0.4903], ["C", "2i", 0.1851, 0.4246, 0.6508], ["C", "2i", 0.1862, 0.6627, 0.4312], ["C", "2i", 0.2438, 0.9336, 0.9529], ["C", "2i", 0.247, 0.5137, 0.5061], ["C", "2i", 0.2721, 0.7204, 0.7974], ["C", "2i", 0.4044, 0.9662, 0.2892], ["C", "2i", 0.4658, 0.2943, 0.0295], ["C", "2i", 0.4676, 0.9535, 0.6906], ["H", "2i", 0.1289, 0.2881, 0.3314], ["H", "2i", 0.1524, 0.0088, 0.8797], ["H", "2i", 0.1795, 0.799, 0.7275], ["H", "2i", 0.1885, 0.8539, 0.0478], ["H", "2i", 0.2172, 0.6419, 0.8932], ["H", "2i", 0.2426, 0.7222, 0.3261], ["H", "2i", 0.303, 0.0475, 0.2342], ["H", "2i", 0.3093, 0.9987, 0.9902], ["H", "2i", 0.3538, 0.6585, 0.7354], ["H", "2i", 0.3584, 0.901, 0.3991], ["H", "2i", 0.3687, 0.0363, 0.6325], ["H", "2i", 0.3886, 0.3619, 0.0887], ["H", "2i", 0.3947, 0.2295, 0.997], ["H", "2i", 0.4434, 0.1971, 0.7517], ["H", "2i", 0.4796, 0.6314, 0.0701], ["H", "2i", 0.4829, 0.1178, 0.3757], ["P", "2i", 0.3797, 0.8297, 0.8556], ["O", "2i", 0.0387, 0.9478, 0.2859], ["O", "2i", 0.048, 0.359, 0.9458], ["O", "2i", 0.1358, 0.0538, 0.532], ["O", "2i", 0.1816, 0.543, 0.1514], ["O", "2i", 0.2394, 0.2916, 0.7218], ["O", "2i", 0.3967, 0.3057, 0.4617], ["O", "2i", 0.4616, 0.8725, 0.204], ["O", "2i", 0.4643, 0.5257, 0.3406], ["N", "2i", 0.0193, 0.1152, 0.5903], ["N", "2i", 0.0336, 0.5629, 0.1577], ["N", "2i", 0.3781, 0.4439, 0.4323]], "relaxed_in": "r²SCAN+rVV10", "starting_structure": "a measured one from the Crystallography Open Database"}, "ground_state": {"method": "r²SCAN+rVV10", "program": "dft", "energy_above_hull_meV_per_atom": 517, "magnetic_order": "none"}, "notes_on_the_results": {"notes": ["Without the coupling, neither edge is a threefold level that lies clear of the other bands, so no split-off energy is given.", "The remaining notes are on the crystal's structure and ground state.", "Its volume ends 7% smaller than in the measured structure from which it began. The calculation leaves out thermal and zero-point expansion.", "The crystal's relaxation began in space group P1 with 78 atoms in the primitive cell, and ended within 0.03 Å of the higher symmetry of space group P-1."]}, "run_times": {"this_property": ["r²SCAN single point, 2 runs (78 atoms): 22 s (18 k-points) and 94 s (64 k-points) on 16 vCPUs (Intel Xeon).", "r²SCAN single point with band energies, 3 runs (78 atoms, 18 k-points): from 49 s (bands at 15 k-points) to 99 s (bands at 24 k-points) on 16 vCPUs (Intel Xeon), summing to 3.9 min.", "r²SCAN+SOC single point with band energies (78 atoms, 18 k-points, with a search for the band edges over many further k-points): 76 s on 16 vCPUs (Intel Xeon).", "Together these used 1.9 vCPU-hours."]}}